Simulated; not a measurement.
{"formula": "Ba5Sc6O14", "space_group": "Cmc2_1", "property": "infrared spectrum", "method": {"name": "r²SCAN, from the harmonic vibrations at Γ and the Born charges", "program": "dft", "known_error": "In our tests of r²SCAN on 200 measured infrared and Raman lines of 41 crystals, half of the frequencies were within 1.6% and nine in ten within 7%, soft ones worst, but no intensity was compared with a measurement."}, "notes": ["By symmetry, the optical modes are 34A2, seen in Raman spectra alone; and 40A1 + 33B1 + 40B2, seen in both Raman and infrared spectra.", "Only a few kinds of bond are examined in naming a mode's motion, so it may also stretch others.", "The lines are at their harmonic, transverse frequencies. Stability away from Γ wasn't calculated. Intensities are areas, averaged over directions and for a mole of the formula as it's written. A relative one has the largest as 100, and is null where symmetry forbids the line. Brackets give the direction of the field that is absorbed. Only the main shares of the kinetic energy are given.", "The remaining notes are on the crystal's structure and ground state.", "The gap in r²SCAN is typically 20 to 30% too narrow, by our tests."], "caution": "Some of these results are doubtful; see the notes after them.", "structure": {"cell": {"a": 12.933, "b": 12.187, "c": 11.664}, "sites": [["Ba", "4a", 0, 0.0198, 0], ["Ba", "8b", 0.1402, 0.3266, 0.0441], ["Ba", "8b", 0.1563, 0.3769, 0.4769], ["Sc", "4a", 0, 0.2021, 0.2934], ["Sc", "4a", 0, 0.487, 0.7674], ["Sc", "8b", 0.1412, 0.1496, 0.7326], ["Sc", "8b", 0.242, 0.0985, 0.2647], ["O", "4a", 0, 0.1326, 0.6734], ["O", "4a", 0, 0.1955, 0.1278], ["O", "4a", 0, 0.3609, 0.3285], ["O", "4a", 0, 0.4976, 0.6005], ["O", "8b", 0.1274, 0.1455, 0.3682], ["O", "8b", 0.1287, 0.4363, 0.8491], ["O", "8b", 0.1566, 0.1467, 0.8989], ["O", "8b", 0.218, 0.2775, 0.6644], ["O", "8b", 0.2214, 0.0269, 0.6597]], "relaxed_in": "r²SCAN", "starting_structure": "a calculated one from the Alexandria database"}, "values": {"infrared_active_lines": 113, "strongest_line_cm-1": 550, "its_intensity_km_per_mol": 3013, "total_intensity_km_per_mol": 18534, "highest_polar_longitudinal_frequency_cm-1": 745, "lines": [{"frequency_cm-1": 26, "symmetry": "A2", "relative_intensity": null, "raman_active": true, "kinetic_energy": "Ba 68%, Sc 17%"}, {"frequency_cm-1": 42, "symmetry": "B1 (∥ a)", "relative_intensity": 0, "raman_active": true, "kinetic_energy": "Ba 82%"}, {"frequency_cm-1": 43, "symmetry": "A1 (∥ c)", "relative_intensity": 0, "raman_active": true, "kinetic_energy": "Ba 75%"}, {"frequency_cm-1": 48, "symmetry": "A2", "relative_intensity": null, "raman_active": true, "kinetic_energy": "Ba 91%"}, {"frequency_cm-1": 52, "symmetry": "B1 (∥ a)", "relative_intensity": 0, "raman_active": true, "kinetic_energy": "Ba 81%"}, {"frequency_cm-1": 52, "symmetry": "B2 (∥ b)", "relative_intensity": 2, "raman_active": true, "kinetic_energy": "Ba 48%, Sc 27%, O 26%"}, {"frequency_cm-1": 53, "symmetry": "A1 (∥ c)", "relative_intensity": 0, "raman_active": true, "kinetic_energy": "Ba 50%, O 25%, Sc 25%"}, {"frequency_cm-1": 57, "symmetry": "A2", "relative_intensity": null, "raman_active": true, "kinetic_energy": "Ba 68%, O 20%"}, {"frequency_cm-1": 61, "symmetry": "A2", "relative_intensity": null, "raman_active": true, "kinetic_energy": "Ba 92%"}, {"frequency_cm-1": 63, "symmetry": "B2 (∥ b)", "relative_intensity": 2, "raman_active": true, "kinetic_energy": "Ba 61%, O 30%"}, {"frequency_cm-1": 71, "symmetry": "A2", "relative_intensity": null, "raman_active": true, "kinetic_energy": "Ba 81%"}, {"frequency_cm-1": 71, "symmetry": "A1 (∥ c)", "relative_intensity": 0, "raman_active": true, "kinetic_energy": "Ba 68%, O 20%"}, {"frequency_cm-1": 71, "symmetry": "B1 (∥ a)", "relative_intensity": 2, "raman_active": true, "kinetic_energy": "Ba 83%"}, {"frequency_cm-1": 76, "symmetry": "B2 (∥ b)", "relative_intensity": 0, "raman_active": true, "kinetic_energy": "Ba 88%"}, {"frequency_cm-1": 77, "symmetry": "A1 (∥ c)", "relative_intensity": 0, "raman_active": true, "kinetic_energy": "Ba 65%, O 18%, Sc 17%"}, {"frequency_cm-1": 78, "symmetry": "B2 (∥ b)", "relative_intensity": 5, "raman_active": true, "kinetic_energy": "Ba 66%, O 23%"}, {"frequency_cm-1": 81, "symmetry": "A1 (∥ c)", "relative_intensity": 0, "raman_active": true, "kinetic_energy": "Ba 72%, O 18%"}, {"frequency_cm-1": 82, "symmetry": "B1 (∥ a)", "relative_intensity": 0, "raman_active": true, "kinetic_energy": "Ba 80%"}, {"frequency_cm-1": 86, "symmetry": "B1 (∥ a)", "relative_intensity": 0, "raman_active": true, "kinetic_energy": "Ba 83%"}, {"frequency_cm-1": 89, "symmetry": "B2 (∥ b)", "relative_intensity": 0, "raman_active": true, "kinetic_energy": "Ba 68%, Sc 19%"}, {"frequency_cm-1": 90, "symmetry": "A2", "relative_intensity": null, "raman_active": true, "kinetic_energy": "Ba 51%, Sc 26%, O 23%"}, {"frequency_cm-1": 92, "symmetry": "A1 (∥ c)", "relative_intensity": 0, "raman_active": true, "kinetic_energy": "Ba 77%"}, {"frequency_cm-1": 94, "symmetry": "A2", "relative_intensity": null, "raman_active": true, "kinetic_energy": "Ba 81%"}, {"frequency_cm-1": 97, "symmetry": "B1 (∥ a)", "relative_intensity": 0, "raman_active": true, "kinetic_energy": "Ba 71%, O 21%"}, {"frequency_cm-1": 100, "symmetry": "B2 (∥ b)", "relative_intensity": 3, "raman_active": true, "kinetic_energy": "Ba 69%, O 20%"}, {"frequency_cm-1": 102, "symmetry": "A1 (∥ c)", "relative_intensity": 0, "raman_active": true, "kinetic_energy": "Ba 48%, Sc 27%, O 25%"}, {"frequency_cm-1": 108, "symmetry": "A2", "relative_intensity": null, "raman_active": true, "kinetic_energy": "Ba 50%, O 30%, Sc 21%"}, {"frequency_cm-1": 109, "symmetry": "A1 (∥ c)", "relative_intensity": 0, "raman_active": true, "kinetic_energy": "Ba 57%, O 27%, Sc 15%"}, {"frequency_cm-1": 116, "symmetry": "B2 (∥ b)", "relative_intensity": 0, "raman_active": true, "kinetic_energy": "Ba 81%"}, {"frequency_cm-1": 118, "symmetry": "B2 (∥ b)", "relative_intensity": 3, "raman_active": true, "kinetic_energy": "Ba 58%, O 23%, Sc 19%"}, {"frequency_cm-1": 122, "symmetry": "A1 (∥ c)", "relative_intensity": 2, "raman_active": true, "kinetic_energy": "Ba 72%, O 22%"}, {"frequency_cm-1": 123, "symmetry": "B1 (∥ a)", "relative_intensity": 3, "raman_active": true, "kinetic_energy": "Ba 51%, Sc 26%, O 23%"}, {"frequency_cm-1": 128, "symmetry": "B2 (∥ b)", "relative_intensity": 0, "raman_active": true, "kinetic_energy": "Ba 75%"}, {"frequency_cm-1": 128, "symmetry": "B1 (∥ a)", "relative_intensity": 1, "raman_active": true, "kinetic_energy": "O 46%, Sc 43%"}, {"frequency_cm-1": 131, "symmetry": "A2", "relative_intensity": null, "raman_active": true, "kinetic_energy": "O 49%, Sc 37%"}, {"frequency_cm-1": 134, "symmetry": "B2 (∥ b)", "relative_intensity": 0, "raman_active": true, "kinetic_energy": "O 58%, Sc 27%, Ba 16%"}, {"frequency_cm-1": 135, "symmetry": "B1 (∥ a)", "relative_intensity": 1, "raman_active": true, "kinetic_energy": "O 60%, Ba 22%, Sc 19%"}, {"frequency_cm-1": 138, "symmetry": "A2", "relative_intensity": null, "raman_active": true, "kinetic_energy": "O 38%, Sc 35%, Ba 27%"}, {"frequency_cm-1": 141, "symmetry": "A1 (∥ c)", "relative_intensity": 8, "raman_active": true, "kinetic_energy": "O 46%, Ba 30%, Sc 24%"}, {"frequency_cm-1": 143, "symmetry": "A2", "relative_intensity": null, "raman_active": true, "kinetic_energy": "O 66%, Sc 21%"}, {"frequency_cm-1": 149, "symmetry": "B1 (∥ a)", "relative_intensity": 2, "raman_active": true, "kinetic_energy": "O 41%, Sc 35%, Ba 23%"}, {"frequency_cm-1": 150, "symmetry": "B2 (∥ b)", "relative_intensity": 4, "raman_active": true, "kinetic_energy": "O 56%, Sc 37%"}, {"frequency_cm-1": 156, "symmetry": "A1 (∥ c)", "relative_intensity": 4, "raman_active": true, "kinetic_energy": "O 72%, Sc 17%"}, {"frequency_cm-1": 158, "symmetry": "B1 (∥ a)", "relative_intensity": 0, "raman_active": true, "kinetic_energy": "O 47%, Sc 46%"}, {"frequency_cm-1": 160, "symmetry": "A1 (∥ c)", "relative_intensity": 2, "raman_active": true, "kinetic_energy": "O 52%, Sc 26%, Ba 22%"}, {"frequency_cm-1": 162, "symmetry": "A2", "relative_intensity": null, "raman_active": true, "kinetic_energy": "O 52%, Sc 42%"}, {"frequency_cm-1": 165, "symmetry": "B2 (∥ b)", "relative_intensity": 2, "raman_active": true, "kinetic_energy": "O 67%, Sc 22%"}, {"frequency_cm-1": 174, "symmetry": "B2 (∥ b)", "relative_intensity": 3, "raman_active": true, "kinetic_energy": "O 52%, Sc 40%"}, {"frequency_cm-1": 176, "symmetry": "A2", "relative_intensity": null, "raman_active": true, "kinetic_energy": "O 68%, Sc 23%"}, {"frequency_cm-1": 176, "symmetry": "A1 (∥ c)", "relative_intensity": 0, "raman_active": true, "kinetic_energy": "O 58%, Sc 24%, Ba 19%"}, {"frequency_cm-1": 178, "symmetry": "B2 (∥ b)", "relative_intensity": 0, "raman_active": true, "kinetic_energy": "O 52%, Sc 34%"}, {"frequency_cm-1": 178, "symmetry": "B1 (∥ a)", "relative_intensity": 3, "raman_active": true, "kinetic_energy": "O 52%, Sc 27%, Ba 21%"}, {"frequency_cm-1": 182, "symmetry": "A1 (∥ c)", "relative_intensity": 0, "raman_active": true, "kinetic_energy": "O 59%, Sc 32%"}, {"frequency_cm-1": 187, "symmetry": "A1 (∥ c)", "relative_intensity": 2, "raman_active": true, "kinetic_energy": "O 49%, Sc 39%"}, {"frequency_cm-1": 189, "symmetry": "B2 (∥ b)", "relative_intensity": 0, "raman_active": true, "kinetic_energy": "O 46%, Sc 32%, Ba 22%"}, {"frequency_cm-1": 190, "symmetry": "B2 (∥ b)", "relative_intensity": 2, "raman_active": true, "kinetic_energy": "O 50%, Sc 30%, Ba 20%"}, {"frequency_cm-1": 191, "symmetry": "B1 (∥ a)", "relative_intensity": 0, "raman_active": true, "kinetic_energy": "O 66%, Sc 29%"}, {"frequency_cm-1": 192, "symmetry": "A2", "relative_intensity": null, "raman_active": true, "kinetic_energy": "O 46%, Sc 35%, Ba 19%"}, {"frequency_cm-1": 200, "symmetry": "A1 (∥ c)", "relative_intensity": 8, "raman_active": true, "kinetic_energy": "O 40%, Sc 38%, Ba 22%"}, {"frequency_cm-1": 201, "symmetry": "A2", "relative_intensity": null, "raman_active": true, "kinetic_energy": "O 80%"}, {"frequency_cm-1": 203, "symmetry": "B1 (∥ a)", "relative_intensity": 2, "raman_active": true, "kinetic_energy": "O 83%"}, {"frequency_cm-1": 204, "symmetry": "A1 (∥ c)", "relative_intensity": 3, "raman_active": true, "kinetic_energy": "O 73%, Sc 22%"}, {"frequency_cm-1": 212, "symmetry": "B2 (∥ b)", "relative_intensity": 0, "raman_active": true, "kinetic_energy": "O 84%"}, {"frequency_cm-1": 212, "symmetry": "B1 (∥ a)", "relative_intensity": 10, "raman_active": true, "kinetic_energy": "O 78%, Sc 21%"}, {"frequency_cm-1": 214, "symmetry": "A1 (∥ c)", "relative_intensity": 1, "raman_active": true, "kinetic_energy": "O 67%, Sc 23%"}, {"frequency_cm-1": 214, "symmetry": "A2", "relative_intensity": null, "raman_active": true, "kinetic_energy": "O 64%, Sc 31%"}, {"frequency_cm-1": 215, "symmetry": "B2 (∥ b)", "relative_intensity": 0, "raman_active": true, "kinetic_energy": "O 71%, Sc 25%"}, {"frequency_cm-1": 217, "symmetry": "A2", "relative_intensity": null, "raman_active": true, "kinetic_energy": "O 77%, Sc 19%"}, {"frequency_cm-1": 222, "symmetry": "A1 (∥ c)", "relative_intensity": 0, "raman_active": true, "kinetic_energy": "O 62%, Sc 35%"}, {"frequency_cm-1": 225, "symmetry": "B2 (∥ b)", "relative_intensity": 3, "raman_active": true, "kinetic_energy": "O 52%, Sc 41%"}, {"frequency_cm-1": 229, "symmetry": "B1 (∥ a)", "relative_intensity": 2, "raman_active": true, "kinetic_energy": "O 66%, Sc 32%"}, {"frequency_cm-1": 237, "symmetry": "B2 (∥ b)", "relative_intensity": 9, "raman_active": true, "kinetic_energy": "O 52%, Sc 45%"}, {"frequency_cm-1": 242, "symmetry": "A1 (∥ c)", "relative_intensity": 1, "raman_active": true, "kinetic_energy": "O 73%, Sc 25%"}, {"frequency_cm-1": 246, "symmetry": "A2", "relative_intensity": null, "raman_active": true, "kinetic_energy": "O 76%, Sc 20%"}, {"frequency_cm-1": 247, "symmetry": "B1 (∥ a)", "relative_intensity": 0, "raman_active": true, "kinetic_energy": "O 88%"}, {"frequency_cm-1": 252, "symmetry": "B2 (∥ b)", "relative_intensity": 18, "raman_active": true, "kinetic_energy": "O 78%, Sc 17%"}, {"frequency_cm-1": 257, "symmetry": "A1 (∥ c)", "relative_intensity": 0, "raman_active": true, "kinetic_energy": "O 62%, Sc 34%"}, {"frequency_cm-1": 259, "symmetry": "A2", "relative_intensity": null, "raman_active": true, "kinetic_energy": "O 69%, Sc 29%"}, {"frequency_cm-1": 261, "symmetry": "A1 (∥ c)", "relative_intensity": 0, "raman_active": true, "kinetic_energy": "O 75%, Sc 23%"}, {"frequency_cm-1": 263, "symmetry": "B1 (∥ a)", "relative_intensity": 0, "raman_active": true, "kinetic_energy": "O 52%, Sc 48%"}, {"frequency_cm-1": 266, "symmetry": "B2 (∥ b)", "relative_intensity": 0, "raman_active": true, "kinetic_energy": "O 76%, Sc 23%"}, {"frequency_cm-1": 271, "symmetry": "B1 (∥ a)", "relative_intensity": 6, "raman_active": true, "kinetic_energy": "O 85%"}, {"frequency_cm-1": 272, "symmetry": "A2", "relative_intensity": null, "raman_active": true, "kinetic_energy": "O 74%, Sc 23%"}, {"frequency_cm-1": 284, "symmetry": "A2", "relative_intensity": null, "raman_active": true, "kinetic_energy": "O 70%, Sc 29%"}, {"frequency_cm-1": 285, "symmetry": "B1 (∥ a)", "relative_intensity": 12, "raman_active": true, "kinetic_energy": "O 76%, Sc 23%"}, {"frequency_cm-1": 292, "symmetry": "B1 (∥ a)", "relative_intensity": 5, "raman_active": true, "kinetic_energy": "O 59%, Sc 39%"}, {"frequency_cm-1": 294, "symmetry": "A2", "relative_intensity": null, "raman_active": true, "kinetic_energy": "O 72%, Sc 27%"}, {"frequency_cm-1": 297, "symmetry": "B2 (∥ b)", "relative_intensity": 1, "raman_active": true, "kinetic_energy": "O 75%, Sc 25%"}, {"frequency_cm-1": 313, "symmetry": "A1 (∥ c)", "relative_intensity": 0, "raman_active": true, "kinetic_energy": "O 80%, Sc 18%"}, {"frequency_cm-1": 320, "symmetry": "B1 (∥ a)", "relative_intensity": 3, "raman_active": true, "kinetic_energy": "O 80%, Sc 19%"}, {"frequency_cm-1": 323, "symmetry": "A1 (∥ c)", "relative_intensity": 0, "raman_active": true, "kinetic_energy": "O 84%"}, {"frequency_cm-1": 336, "symmetry": "B2 (∥ b)", "relative_intensity": 3, "raman_active": true, "kinetic_energy": "O 84%"}, {"frequency_cm-1": 339, "symmetry": "A2", "relative_intensity": null, "raman_active": true, "kinetic_energy": "O 83%, Sc 16%"}, {"frequency_cm-1": 344, "symmetry": "A1 (∥ c)", "relative_intensity": 0, "raman_active": true, "kinetic_energy": "O 78%, Sc 21%"}, {"frequency_cm-1": 347, "symmetry": "B2 (∥ b)", "relative_intensity": 0, "raman_active": true, "kinetic_energy": "O 77%, Sc 22%"}, {"frequency_cm-1": 353, "symmetry": "B2 (∥ b)", "relative_intensity": 0, "raman_active": true, "kinetic_energy": "O 86%"}, {"frequency_cm-1": 358, "symmetry": "A1 (∥ c)", "relative_intensity": 0, "raman_active": true, "kinetic_energy": "O 85%"}, {"frequency_cm-1": 359, "symmetry": "B1 (∥ a)", "relative_intensity": 0, "raman_active": true, "kinetic_energy": "O 92%"}, {"frequency_cm-1": 362, "symmetry": "A2", "relative_intensity": null, "raman_active": true, "kinetic_energy": "O 88%"}, {"frequency_cm-1": 406, "symmetry": "A1 (∥ c)", "relative_intensity": 1, "raman_active": true, "kinetic_energy": "O 51%, Sc 49%"}, {"frequency_cm-1": 415, "symmetry": "B2 (∥ b)", "relative_intensity": 0, "raman_active": true, "kinetic_energy": "O 53%, Sc 46%"}, {"frequency_cm-1": 435, "symmetry": "A2", "relative_intensity": null, "raman_active": true, "kinetic_energy": "O 74%, Sc 26%", "motion": "stretches Sc–O"}, {"frequency_cm-1": 441, "symmetry": "A1 (∥ c)", "relative_intensity": 2, "raman_active": true, "kinetic_energy": "O 52%, Sc 48%"}, {"frequency_cm-1": 444, "symmetry": "B2 (∥ b)", "relative_intensity": 1, "raman_active": true, "kinetic_energy": "O 58%, Sc 42%"}, {"frequency_cm-1": 445, "symmetry": "B1 (∥ a)", "relative_intensity": 1, "raman_active": true, "kinetic_energy": "O 78%, Sc 21%", "motion": "stretches Sc–O"}, {"frequency_cm-1": 453, "symmetry": "A1 (∥ c)", "relative_intensity": 5, "raman_active": true, "kinetic_energy": "O 59%, Sc 41%", "motion": "stretches Sc–O"}, {"frequency_cm-1": 462, "symmetry": "B1 (∥ a)", "relative_intensity": 11, "raman_active": true, "kinetic_energy": "O 62%, Sc 38%", "motion": "stretches Sc–O"}, {"frequency_cm-1": 462, "symmetry": "B2 (∥ b)", "relative_intensity": 0, "raman_active": true, "kinetic_energy": "O 63%, Sc 36%", "motion": "stretches Sc–O"}, {"frequency_cm-1": 467, "symmetry": "A2", "relative_intensity": null, "raman_active": true, "kinetic_energy": "O 56%, Sc 44%", "motion": "stretches Sc–O"}, {"frequency_cm-1": 468, "symmetry": "B2 (∥ b)", "relative_intensity": 5, "raman_active": true, "kinetic_energy": "Sc 51%, O 49%", "motion": "stretches Sc–O"}, {"frequency_cm-1": 481, "symmetry": "A1 (∥ c)", "relative_intensity": 7, "raman_active": true, "kinetic_energy": "O 60%, Sc 40%", "motion": "stretches Sc–O"}, {"frequency_cm-1": 487, "symmetry": "A2", "relative_intensity": null, "raman_active": true, "kinetic_energy": "O 58%, Sc 42%", "motion": "stretches Sc–O"}, {"frequency_cm-1": 489, "symmetry": "A1 (∥ c)", "relative_intensity": 5, "raman_active": true, "kinetic_energy": "O 74%, Sc 26%", "motion": "stretches Sc–O"}, {"frequency_cm-1": 489, "symmetry": "B1 (∥ a)", "relative_intensity": 0, "raman_active": true, "kinetic_energy": "O 63%, Sc 37%", "motion": "stretches Sc–O"}, {"frequency_cm-1": 492, "symmetry": "B2 (∥ b)", "relative_intensity": 2, "raman_active": true, "kinetic_energy": "O 76%, Sc 23%", "motion": "stretches Sc–O"}, {"frequency_cm-1": 509, "symmetry": "B1 (∥ a)", "relative_intensity": 0, "raman_active": true, "kinetic_energy": "Sc 52%, O 48%", "motion": "stretches Sc–O"}, {"frequency_cm-1": 512, "symmetry": "A2", "relative_intensity": null, "raman_active": true, "kinetic_energy": "O 57%, Sc 43%", "motion": "stretches Sc–O"}, {"frequency_cm-1": 515, "symmetry": "A1 (∥ c)", "relative_intensity": 21, "raman_active": true, "kinetic_energy": "O 58%, Sc 41%", "motion": "stretches Sc–O"}, {"frequency_cm-1": 518, "symmetry": "B2 (∥ b)", "relative_intensity": 0, "raman_active": true, "kinetic_energy": "O 66%, Sc 34%", "motion": "stretches Sc–O"}, {"frequency_cm-1": 536, "symmetry": "B1 (∥ a)", "relative_intensity": 0, "raman_active": true, "kinetic_energy": "O 73%, Sc 27%", "motion": "stretches Sc–O"}, {"frequency_cm-1": 536, "symmetry": "A2", "relative_intensity": null, "raman_active": true, "kinetic_energy": "O 74%, Sc 26%", "motion": "stretches Sc–O"}, {"frequency_cm-1": 537, "symmetry": "A1 (∥ c)", "relative_intensity": 14, "raman_active": true, "kinetic_energy": "O 72%, Sc 28%", "motion": "stretches Sc–O"}, {"frequency_cm-1": 538, "symmetry": "B2 (∥ b)", "relative_intensity": 93, "raman_active": true, "kinetic_energy": "O 74%, Sc 26%", "motion": "stretches Sc–O"}, {"frequency_cm-1": 546, "symmetry": "A1 (∥ c)", "relative_intensity": 72, "raman_active": true, "kinetic_energy": "O 66%, Sc 34%", "motion": "stretches Sc–O"}, {"frequency_cm-1": 550, "symmetry": "A2", "relative_intensity": null, "raman_active": true, "kinetic_energy": "O 74%, Sc 26%", "motion": "stretches Sc–O"}, {"frequency_cm-1": 550, "symmetry": "B1 (∥ a)", "relative_intensity": 100, "raman_active": true, "kinetic_energy": "O 74%, Sc 26%", "motion": "stretches Sc–O"}, {"frequency_cm-1": 556, "symmetry": "B2 (∥ b)", "relative_intensity": 19, "raman_active": true, "kinetic_energy": "O 71%, Sc 29%", "motion": "stretches Sc–O"}, {"frequency_cm-1": 557, "symmetry": "A2", "relative_intensity": null, "raman_active": true, "kinetic_energy": "O 69%, Sc 31%", "motion": "stretches Sc–O"}, {"frequency_cm-1": 559, "symmetry": "B1 (∥ a)", "relative_intensity": 3, "raman_active": true, "kinetic_energy": "O 70%, Sc 29%", "motion": "stretches Sc–O"}, {"frequency_cm-1": 562, "symmetry": "A1 (∥ c)", "relative_intensity": 1, "raman_active": true, "kinetic_energy": "O 72%, Sc 28%", "motion": "stretches Sc–O"}, {"frequency_cm-1": 565, "symmetry": "A1 (∥ c)", "relative_intensity": 0, "raman_active": true, "kinetic_energy": "O 77%, Sc 23%", "motion": "stretches Sc–O"}, {"frequency_cm-1": 582, "symmetry": "A2", "relative_intensity": null, "raman_active": true, "kinetic_energy": "O 74%, Sc 26%", "motion": "stretches Sc–O"}, {"frequency_cm-1": 585, "symmetry": "B1 (∥ a)", "relative_intensity": 35, "raman_active": true, "kinetic_energy": "O 73%, Sc 27%", "motion": "stretches Sc–O"}, {"frequency_cm-1": 585, "symmetry": "B2 (∥ b)", "relative_intensity": 16, "raman_active": true, "kinetic_energy": "O 71%, Sc 29%", "motion": "stretches Sc–O"}, {"frequency_cm-1": 598, "symmetry": "B2 (∥ b)", "relative_intensity": 0, "raman_active": true, "kinetic_energy": "O 80%, Sc 19%", "motion": "stretches Sc–O"}, {"frequency_cm-1": 606, "symmetry": "B2 (∥ b)", "relative_intensity": 0, "raman_active": true, "kinetic_energy": "O 81%, Sc 18%", "motion": "stretches Sc–O"}, {"frequency_cm-1": 608, "symmetry": "A1 (∥ c)", "relative_intensity": 0, "raman_active": true, "kinetic_energy": "O 76%, Sc 24%", "motion": "stretches Sc–O"}, {"frequency_cm-1": 644, "symmetry": "A1 (∥ c)", "relative_intensity": 30, "raman_active": true, "kinetic_energy": "O 87%", "motion": "stretches Sc–O"}, {"frequency_cm-1": 672, "symmetry": "B2 (∥ b)", "relative_intensity": 0, "raman_active": true, "kinetic_energy": "O 96%", "motion": "stretches Sc–O"}, {"frequency_cm-1": 672, "symmetry": "A1 (∥ c)", "relative_intensity": 1, "raman_active": true, "kinetic_energy": "O 95%", "motion": "stretches Sc–O"}, {"frequency_cm-1": 677, "symmetry": "A2", "relative_intensity": null, "raman_active": true, "kinetic_energy": "O 87%", "motion": "stretches Sc–O"}, {"frequency_cm-1": 679, "symmetry": "B1 (∥ a)", "relative_intensity": 0, "raman_active": true, "kinetic_energy": "O 86%", "motion": "stretches Sc–O"}, {"frequency_cm-1": 706, "symmetry": "B2 (∥ b)", "relative_intensity": 0, "raman_active": true, "kinetic_energy": "O 74%, Sc 26%", "motion": "stretches Sc–O"}, {"frequency_cm-1": 723, "symmetry": "A1 (∥ c)", "relative_intensity": 0, "raman_active": true, "kinetic_energy": "O 90%", "motion": "stretches Sc–O"}, {"frequency_cm-1": 725, "symmetry": "B2 (∥ b)", "relative_intensity": 4, "raman_active": true, "kinetic_energy": "O 87%", "motion": "stretches Sc–O"}, {"frequency_cm-1": 725, "symmetry": "B1 (∥ a)", "relative_intensity": 9, "raman_active": true, "kinetic_energy": "O 90%", "motion": "stretches Sc–O"}, {"frequency_cm-1": 727, "symmetry": "A2", "relative_intensity": null, "raman_active": true, "kinetic_energy": "O 89%", "motion": "stretches Sc–O"}]}, "ground_state": {"method": "r²SCAN", "program": "dft", "energy_above_hull_meV_per_atom": 128, "magnetic_order": "none"}, "notes_on_the_results": {"notes": ["The second strongest line, at 538 cm⁻¹, is 93% as strong as the strongest, so a small error could make them change places.", "The Born charges, as means over directions and each element's atoms, are 2.65 for Ba, 3.06 for Sc and −2.26 for O. A line's dipole needn't follow from the mean Born charges, since their principal values run from −3.63 to −1.25 for O."]}, "run_times": {"this_property": ["r²SCAN DFPT Γ-point phonons, permittivity and Born charges with their ground state (50 atoms, 16 k-points, further k-points of its own for the field's response): 6.9 min on 16 vCPUs (AMD EPYC)."]}}